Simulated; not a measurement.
{"formula": "RhPd2Pt9", "space_group": "P4/mmm", "property": "altermagnetism and spin splitting", "method": {"name": "r²SCAN", "program": "dft", "known_error": "Its classing of a given order agreed with a second analysis for all 137 antiferromagnets in our tests, so it is as sure as the calculated order and structure."}, "notes": ["The values leave out spin–orbit coupling.", "The remaining notes are on the crystal's structure and ground state.", "The magnetic orders were compared without spin–orbit coupling, which is strong on Rh, and can change which is lowest.", "r²SCAN can give a metal moments that are too large, or that the real one lacks, and can choose the wrong order."], "caution": "The crystal's structure or ground state is in some doubt; see the notes after the results.", "values": {"is_altermagnet": false, "largest_spin_moment_within_a_sphere_μB": 1.09}, "structure": {"cell": {"a": 3.922, "c": 11.808}, "sites": [["Rh", "1a", 0, 0, 0], ["Pd", "2g", 0, 0, 0.3323], ["Pt", "1c", 0.5, 0.5, 0], ["Pt", "2e", 0, 0.5, 0.5], ["Pt", "2h", 0.5, 0.5, 0.3326], ["Pt", "4i", 0, 0.5, 0.1646]], "relaxed_in": "r²SCAN", "starting_structure": "a calculated one from the Alexandria database"}, "ground_state": {"method": "r²SCAN", "program": "dft", "energy_above_hull_meV_per_atom": 4, "magnetic_order": "antiferromagnetic", "kind_of_order_is_decided_in_this_method": false}, "notes_on_the_results": {"notes": ["In the calculated order, spins are parallel out to 11.77 Å, and opposed in all of the Rh–Rh pairs at 11.81 Å and in none at 12.40 Å. The real crystal's pattern can be another.", "It isn't an altermagnet, since a translation takes one spin's atoms to the other's, which makes the two spins' bands the same at every k-point. None of the orders that were searched is one.", "The remaining notes are on the crystal's structure and ground state.", "The magnetic order is undecided, since the lowest states are too close to rank with confidence.", "Spin–orbit coupling takes the ground state's largest spin moment from 1.15 to 0.76 μB."]}}